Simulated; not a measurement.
{"fragment": "CHCHCHC(CH)CHC", "formula": "C7H5", "face": "Ru(0001)", "about": "Part of a network of reactions for the thermal atomic layer deposition of Ru on itself. The slab was cut from the crystal at rev-vdW-DF2's lattice (a = 2.711, c = 4.276 Å), and is 6.4 Å thick, with its lowest 50% of atoms held. In rev-vdW-DF2's tests of this slab with Cl, CO and an adatom, a finer k-mesh than the energies' moved an energy of adsorption by up to 0.01 eV (0.5%), a wider cell (where the site was the same) by 0.01 eV (0.6%), and more held layers by 0.07 eV (3.3%), where the percentages are of those energies' mean size.", "method": "Plane-wave PAW DFT. rev-vdW-DF2 made the structures and vibrations, from starts that learned potentials proposed, and r²SCAN+rVV10, optB88-vdW and RPBE are single points on those structures. optB88-vdW is close kin to rev-vdW-DF2, so their agreement shows little, and RPBE has no dispersion, so it binds large fragments too weakly. A star marks what is adsorbed. Each fragment is alone in its cell on a clean face, where a film that grows is crowded and rough. Energies are electronic, with no zero-point energy unless they say so. The slab is Ru64, with its lowest 32 atoms held, in a cell of 1.02 nm² by 25 Å, with a dipole correction. Its k-mesh is 2×2 shifted for structures and 3×3 shifted for energies, which are extrapolated from a Gaussian smearing of 0.2 eV. Each energy had a search for lower electronic states. rev-vdW-DF2's also tested for a magnet, and the other methods have spin only where it found one. Free molecules and solids were relaxed in rev-vdW-DF2 too, in cells and meshes of their own, and each method has one cutoff for them and the slab. Atoms count as bonded within 1.22 times the sum of their covalent radii plus 0.1 Å, and hollows of different stacking aren't told apart. Wavenumbers are with the slab held still, so by the reduced mass the stretch of a bond to one of its atoms is too low, by up to about half where that atom is much the lighter.", "search": "The learned potential PET-MAD relaxed 64 starts, which were made by docking it at random sites. It then tried 32 changes to the lowest. Another learned potential relaxed 96 more starts. DFT relaxed 3 of the proposed structures.", "known_errors": ["Against 9 binding energies of H, O and small molecules on Ru, Rh and Ir, derived from measurements, the mean absolute error was 0.33 eV (29% of the mean size) in rev-vdW-DF2, 0.49 (43%) in r²SCAN+rVV10, 0.33 (29%) in optB88-vdW and 0.29 (25%) in RPBE. In rev-vdW-DF2, all of them were too strong. RPBE's error is mostly that of NH₃ and two alkanes, which it binds too weakly or not at all. In rev-vdW-DF2, 7 differences between them of over 0.2 eV (0.61 on average) were 25% off, and 100% had the right sign. So rev-vdW-DF2 missed our pass mark (0.2 eV and 25%, with differences under 50% off and 85% right in sign). Trends between faces are barely tested. No measured case had a halogen, a precursor or a large ligand, or was on Mo or a compound.", "A random 75 early fragments were searched again, about three times as hard and from another seed. In rev-vdW-DF2 that found a state over 0.1 eV lower (3% of a mean formation energy) in 6 of them, by at most 0.8 eV. The larger ones among them had had about 50 to 65 starts on PET-MAD, where later ones have 112."], "first_starts_that_became_something_else_on_PET-MAD": {"cyclo[C(CH)CHCCHCHCH]*": 3, "cyclo[C(CH)CH(C)CHCHCH]*": 2, "CH2CHCHC(C)CHC*": 2, "CHCHCHCHCCHC*": 2, "others": 6}, "formation_energy_eV": {"reaction": "7 CH4(g) → CHCHCHC(CH)CHC* + 11.5 H2(g)", "rev-vdW-DF2": 5.84, "r²SCAN+rVV10": 6.51, "optB88-vdW": 6.21, "RPBE": 8.66, "range": "2.82 eV, 41% of their mean size (0.67 eV without RPBE)", "signs": "agree"}, "in_rev-vdW-DF2": {"bonded": "C to 3 Ru (×3); C to 1 Ru (×4); H to 1 Ru", "bonds_to_the_slab_Å": {"C1–Ru(s)": [1.97, 2.04, 2.1], "C2–Ru(s)": [2.22], "C4–Ru(s)": [2.22], "C5–Ru(s)": [2.04, 2.14, 2.26], "C7–Ru(s)": [2.22], "C9–Ru(s)": [2.23], "C11–Ru(s)": [2.06, 2.17, 2.18], "H12–Ru(s)": [1.96]}, "own_bonds_Å": {"C1–C2": 1.43, "C2–C4": 1.47, "C4–C5": 1.48, "C4–C7": 1.43, "C7–C9": 1.48, "C9–C11": 1.44, "C11–H12": 1.16}, "bader_charge_e": -1.41, "bader_charges_e": {"C1": -0.48, "C2": -0.09, "C4": -0.04, "C5": -0.41, "C7": -0.1, "C9": -0.08, "C11": -0.43}, "work_function_eV": {"clean": 5.3, "with_it": 4.56}, "d_band_centre_of_the_bonded_atoms_when_clean_eV": -1.46, "largest_move_of_a_slab_atom_Å": 0.16, "wavenumbers_cm-1": "194 245 282 333 364 398 415 439 456 493 503 529 549 579 646 684 699 728 762 809 857 984 1034 1100 1121 1142 1200 1255 1270 1308 1380 2332 2648 2998 3015 3058", "poses_and_their_eV_above_it_on_the_structures_mesh": [["C to 3 Ru (×3); C to 1 Ru (×4); H to 1 Ru", 0.0], ["C to 3 Ru (×2); C to 1 Ru (×4); C to 2 Ru", 0.04], ["C to 3 Ru (×3); C to 1 Ru (×2); H to 1 Ru", 0.42]], "structure_Å": "C1 0.00 0.00 1.29; C2 -1.16 -0.15 2.11; H3 -1.31 -0.95 2.85; C4 -1.98 1.06 2.13; C5 -1.34 2.26 1.53; H6 -1.43 3.24 2.09; C7 -3.40 1.12 2.25; H8 -3.85 2.05 2.62; C9 -4.29 -0.07 2.18; H10 -4.19 -0.87 2.92; C11 -5.52 0.14 1.46; H12 -6.43 -0.44 1.91; Ru(s) -1.46 -0.79 0.01; Ru(s) 1.33 -0.81 0.09; Ru(s) -0.01 1.65 0.10; Ru(s) -2.83 1.58 0.15; Ru(s) -1.42 3.96 0.04; Ru(s) -4.14 -0.78 0.07; Ru(s) -6.88 -0.79 0.03; Ru(s) -5.52 1.65 0.06"}, "run_times": ["a search for a fragment's poses with the learned potential PET-MAD (76 atoms): 210 s on 16 vCPUs (AMD EPYC).", "relaxations with a learned potential, and not DFT (76 atoms): 16 s on one shared H100.", "rev-vdW-DF2 relaxation of a slab, 4 runs (64 to 76 atoms): 29 to 81 s each on 16 vCPUs (AMD EPYC).", "rev-vdW-DF2 single point on a slab, with a search for lower electronic states, 4 runs (64 to 76 atoms): 18 to 319 s each on 16 vCPUs (AMD EPYC).", "r²SCAN+rVV10 single point on a slab, with a search for lower electronic states, 2 runs (64 to 76 atoms): 115 to 162 s each on 16 vCPUs (AMD EPYC).", "optB88-vdW single point on a slab, with a search for lower electronic states, 2 runs (64 to 76 atoms): 35 to 39 s each on 16 vCPUs (AMD EPYC).", "RPBE single point on a slab, with a search for lower electronic states, 2 runs (64 to 76 atoms): 31 to 40 s each on 16 vCPUs (AMD EPYC).", "rev-vdW-DF2 force constants of an adsorbate by finite differences in the DFT code, 2 runs (76 atoms): 438 to 476 s each on 16 vCPUs (AMD EPYC)."]}